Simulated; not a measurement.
{"formula": "Na2BeSiO4", "space_group": "P2_1/c", "property": "point defect", "of": {"defect": "Be on Si's site"}, "method": {"name": "r²SCAN supercell at one k-point, searched from several starting structures in PBEsol, corrected for its size, and set against HSE06's band edges", "program": "VASP 6.6.1, with our DFT code for the band edges and the permittivity, and pydefect 0.10.1 for the correction"}, "notes": ["Charges from +2 to −2 were calculated, in a supercell of 128 atoms whose images lie 12.1 Å apart. There, at one mean-value k-point, away from Γ, VASP relaxed 17 defect structures with PBEsol, and then, with r²SCAN, the best at each charge that the defect held. A relaxation stops, often at its first step in the second functional, once it is predicted to gain under 4 meV more in the first or 8 meV in the second, and that gain is counted. One that runs out of steps may have up to 50 meV left. The size correction (after Kumagai and Oba) uses a static permittivity of 4.8 to 7.7 by axis.", "Each charge's spin was chosen at a k-point that splits degenerate levels, and in PBEsol unless another came close there, so a higher one may be the true one. Only the nearest neighbours are listed, so longer bonds may be left out. HSE06 often makes so wide a gap too narrow, by a few tenths of an eV or, in the widest, by over 2 eV, so levels may lie further from one edge or both than is given, and one just inside the true gap may be missed. The edges' error also passes into the formation energies of charged states, and of those with a shallow or localised carrier.", "The remaining notes are on the crystal's structure and ground state.", "The gap in r²SCAN is typically 20 to 30% too narrow, by our tests."], "caution": "Some of these results are doubtful; see the notes after them.", "values": {"host_band_gap_eV": 6.53, "stable_charges": [0, -1, -2], "further_charges_may_be_stable": true, "transition_levels": [{"charges": "0/-1", "above_valence_band_eV": 1.97, "below_conduction_band_eV": 4.56}, {"charges": "-1/-2", "above_valence_band_eV": 3.3, "below_conduction_band_eV": 3.23}], "formation_energy_with_fermi_level_at_valence_band_top_eV": {"0": 3.14, "-1": 5.11, "-2": 8.41}, "formation_energy_with_fermi_level_in_mid_gap_eV": 1.84, "growth_for_these_energies": {"favours_the_defect": "most", "chemical_potentials_from_elements_at_0_K_eV": {"Be": -4.86, "Si": -8.26}, "in_equilibrium_with": ["O₂ gas at 1000 K and 1 bar", "solid BeO from the Materials Project", "solid Na₄SiO₄ from the Materials Project"]}, "opposite_growth": {"chemical_potentials_from_elements_at_0_K_eV": {"Be": -1.42, "Si": 0.0}, "in_equilibrium_with": ["elemental Si", "solid Na₂SiO₃ from the Materials Project", "solid Na₂BeSi₂O₆ from the Materials Project"], "adds_to_formation_energy_eV": 4.82}, "unpaired_electrons": {"0": null, "-1": 1, "-2": 0}, "capture_of_a_carrier": {"charge_before": -2, "captures": "hole", "zero_phonon_line_eV": 3.3, "relaxation_energy_eV": 1.08, "mean_phonon_energy_meV": 71, "huang_rhys_factor": 15.3, "classical_barrier_to_nonradiative_capture_eV": 1.14, "emission_peak_if_radiative_eV": 2.22, "emission_width_at_300_K_eV": 0.69}}, "structure": {"cell": {"a": 7.023, "b": 4.938, "c": 9.896, "beta": 90.03}, "sites": [["Na", "4e", 0.0015, 0.2097, 0.1102], ["Na", "4e", 0.2642, 0.6837, 0.1397], ["Be", "4e", 0.499, 0.6582, 0.412], ["Si", "4e", 0.278, 0.156, 0.3419], ["O", "4e", 0.0605, 0.2354, 0.3756], ["O", "4e", 0.3143, 0.6635, 0.8787], ["O", "4e", 0.3174, 0.207, 0.1807], ["O", "4e", 0.4385, 0.168, 0.9254]], "relaxed_in": "r²SCAN", "starting_structure": "a calculated one from the Materials Project"}, "ground_state": {"method": "r²SCAN", "program": "our DFT code", "energy_above_hull_meV_per_atom": 0, "magnetic_order": "none"}, "notes_on_the_results": {"notes": ["Aligned by the mean electrostatic potential, HSE06's valence-band top lies 0.83 eV below r²SCAN's, and its conduction-band bottom 0.20 eV above r²SCAN's, whose gap is 5.49 eV with the supercell's settings. Unless it is said below, a deep level stays put while those edges move, so its depth changes by that edge's shift.", "At a charge of −2, it has 4 O at 1.64 to 1.69 Å, where Si had 4 O at 1.61 to 1.65 Å. At a charge of −1, with one unpaired electron and 75% of the atoms' spin on one O, it has 4 O at 1.62 to 1.73 Å, where Si had 4 O at 1.61 to 1.65 Å. At a charge of 0, with two unpaired electrons and 78% of the atoms' spin on three O, it has 4 O at 1.59 to 1.62 Å, where Si had 4 O at 1.61 to 1.65 Å. At a charge of +1, with one unpaired electron and 89% of the atoms' spin on two O, it has 3 O at 1.48 to 1.66 Å, where Si had 4 O at 1.61 to 1.65 Å (of which 1 O is now 2.00 Å away), and lies 0.4 Å off the site, and one O atom has moved 1.3 Å off its site, and two O have formed a bond of 1.36 Å.", "At a charge of −2 the defect can capture a hole from the valence-band top, which frees 3.30 eV. The atoms then move, by 2.3 amu^½ Å in mass-weighted distance, and give 1.08 eV to phonons, so the emission peaks at 2.22 eV. Of that relaxation, 0.45 eV is the correction for the cell's size, mostly for the ions' polarisation beyond it. The motion and its forces are only those within the cell. By the forces that set off that motion, the phonons' mean energy is 71 meV, and so the Huang–Rhys factor is 15. That makes the band 0.65 eV wide at half its height in the cold, and 0.69 eV at 300 K. The two states' parabolas cross 1.1 eV up, which is the classical barrier to capture without light. Any error in HSE06's gap passes into these energies. Stiff modes rule the phonons' mean energy, so the Huang–Rhys factor is a lower bound. The hole is taken from its band's edge, though by this method it first traps itself in this crystal, by 1.04 eV, which would lower the zero-phonon line by as much. In our tests in GaN, this method's emission peaks were 0.15 to 0.9 eV too low.", "The spin isn't settled, since with no unpaired electrons the charge of 0 lies only about 0.05 eV higher than with two.", "At a charge of +1, but for the move of the valence-band top to HSE06's, holes are bound hardly more deeply than in the perfect crystal, if at all, and may lie on the host. So that charge isn't counted. Whether a charge more positive than 0 is stable isn't known, since that turns on an energy that this method can't give.", "These numbers aren't settled, and are only for information. With the Fermi level at the valence-band top, the formation energy came out at 3.58 eV at a charge of +2 and 1.68 eV at +1. Counted from the valence-band top, the runs put the level (+1/0) at 1.46 eV.", "O₂ is taken as no richer than at 1000 K and 1 bar, and all else is at 0 K. With the Fermi level less than 2.32 eV below the conduction-band bottom its energy is below zero, so it would form until it had pushed the Fermi level back."], "on_the_method": {"known_error": "This sort of defect wasn't checked systematically, but donors' levels deeper than 0.1 eV were 0.4 eV from measured ones on average, and anion vacancies' 0.6 eV; formation energies were 0.5 eV off for Schottky and Frenkel pairs, nearly all in halides, and a like calculation of neutral oxygen vacancies was 0.8 eV off."}}, "run_times": {"this_property": ["Our DFT code, r²SCAN single point (32 atoms, 32 k-points): 15 s on 4 vCPUs (Intel Xeon 6975P-C).", "Our DFT code, HSE06 single point with band energies (32 atoms, 18 k-points, bands at 1 k-point): 2.2 min on 16 vCPUs (Intel Xeon).", "Our DFT code, r²SCAN single point with band energies (32 atoms, 72 k-points, bands at 4 k-points): 41 s on 4 vCPUs (Intel Xeon Platinum 8488C).", "Our DFT code, r²SCAN DFPT Γ-point phonons, permittivity and Born charges with their ground state (32 atoms, 32 k-points, further k-points of its own for the field's response): 40 s on 16 vCPUs (AMD EPYC).", "pydefect, finite-size charge corrections, 18 runs: 2 to 3 s each on 4 vCPUs, summing to 37 s.", "Its runs, timed or not, include those on the perfect crystal, and any on an element, but not those behind its hull of competing phases."]}}